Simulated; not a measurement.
{"formula": "NaV2O5", "space_group": "Pmmn", "property": "the electronic and static permittivities, Born charges and optical vibrations at Γ", "method": {"name": "the dielectric response, starting from the crystal as relaxed in PBEsol", "program": "our DFT code", "run_in": "PBEsol", "as_run": ["Our DFT code calculated the response to a field and the vibrations at Γ by perturbation theory in PBEsol, for the relaxed crystal, in its magnetic order and averaged over that order's domains."], "by_quantity": ["birefringence: PBEsol, of the electrons alone, at long wavelengths; in size", "refractive index: PBEsol, of the electrons alone, at long wavelengths"], "in_general": "Perturbation theory gives the electronic permittivity and, except in most magnets, the Born charges. Where it can't take the ground state's functional, another stands in. Harmonic vibrations give the ions' part. Against measurements, r²SCAN's electronic permittivity was typically 5% off (HSE06's 2%), at worst 31% high or 66% low, and the top frequency 3%. Across 120 crystals, r²SCAN's static permittivity was typically 4% off below 20, and 21% above. Our DFT code gives the electrons' response and force constants. A repeat uses VASP. Our own scripts take slopes where runs give only forces or Berry phases, impose symmetry and sum rules, find the modes, and apply Gonze and Lee's formulas.", "caveats": ["In our tests r²SCAN's ε∞ was 7% above measurement in GaAs, but 29% in Cu₂O, whose band edge has d states."]}, "notes": ["Our DFT code calculated the response to a field and the vibrations at Γ by perturbation theory in PBEsol, for the relaxed crystal, in its magnetic order and averaged over that order's domains."], "caution": "Some of these results are doubtful; see the notes after them.", "values": {"electronic_permittivity": 7.97, "static_permittivity": 12.3, "refractive_index": 2.824, "birefringence": 1.334, "lowest_optical_vibration_at_Γ_in_cm⁻¹": 87, "highest_vibration_at_Γ_without_the_longitudinal_shift_in_cm⁻¹": 996, "highest_vibration_at_Γ_with_the_longitudinal_shift_in_cm⁻¹": 1044}, "structure": {"origin_choice": 2, "cell": {"a": 3.576, "b": 11.233, "c": 4.857}, "sites": [["Na", "2a", 0.25, 0.25, 0.1344], ["V", "4e", 0.25, 0.5989, 0.3946], ["O", "2b", 0.25, 0.75, 0.5209], ["O", "4e", 0.25, 0.0727, 0.4881], ["O", "4e", 0.25, 0.617, 0.0655]], "relaxed_in": "PBEsol", "starting_structure": "a measured one from the Crystallography Open Database"}, "notes_on_the_results": {"notes": ["Electronic permittivity ε∞, with the ions held: 10.37 along a, 10.00 along b and 3.55 along c, with a mean of 7.97. Well below the gap and above the vibrations, the mean gives a refractive index of 2.824, and the birefringence is 1.334. In PBEsol, whose gaps are usually too narrow, the least direct gap is only 0.67 eV, so the index and the figures that follow from it may be too large. In our tests r²SCAN's ε∞ was 7% above measurement in GaAs, but 29% in Cu₂O, whose band edge has d states.", "Born charges in e, as means over directions: Na +1.11 (principal values +0.81, +1.09 and +1.42), V +3.42 (principal values +2.43, +3.55 and +4.28), O1 −0.65 (principal values −1.03, −0.84 and −0.07), O2 −2.49 (principal values −3.77, −3.19 and −0.51), O3 −1.16 (principal values −2.32, −0.63 and −0.53).", "Static permittivity, with the ions free and the cell held: 15.3 along a, 15.0 along b and 6.53 along c, with a mean of 12.3. Of the 4.30 that the ions add to the mean, 1.24 comes from the vibration at 581 cm⁻¹ (kinetic energy 75% O and 24% V), 1.15 from that at 493 cm⁻¹ (70% O and 30% V) and 0.52 from that at 163 cm⁻¹ (69% Na, 21% O and 10% V). The lowest vibration that adds 0.1 or more is at 132 cm⁻¹ (87% Na), and adds 0.41. The polar vibrations' mean frequency, weighted by what each adds and taken over inverse squares, is 247 cm⁻¹.", "Optical vibrations at Γ, without the longitudinal shift, run from 87 to 996 cm⁻¹, and number 45. The lowest one's kinetic energy is 50% O and 50% V, and the highest one's 74% O and 26% V. With the field that a long polar wave brings, the highest frequency in any direction is 1044 cm⁻¹."], "on_the_method": {"caveats": ["In PBEsol, whose gaps are usually too narrow, the least direct gap is only 0.67 eV, so the index and the figures that follow from it may be too large."]}}, "run_times": {"this_calculation": ["Our DFT code, PBEsol DFPT Γ-point phonons, permittivity and Born charges with their ground state (32 atoms, 108 k-points, 600-point k-mesh for the field's response in a reduced basis, spin-polarised): 43 min on 32 vCPUs (AMD EPYC)."]}}